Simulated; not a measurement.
{"guest": "Ge", "face": "δ-Ni₂Si(100)", "about": "Ge in place of Ni, from the face inwards. That bears on whether it gathers at the face of a growing film of Ni2Si, or is buried in it. The face was cut from the crystal with a = 5.02, b = 3.71, c = 7.04 Å, with Ni outermost.", "method": "Plane-wave PAW DFT in VASP 6.6.1, with its usual datasets at 450 eV. rev-vdW-DF2 made the structures, from the proposals of the learned potential PET-MAD. RPBE, BEEF-vdW and r²SCAN+rVV10 are single points on those, with all lengths scaled to each one's own lattice. The face is an ideal one, in a small cell with no other defect, and energies are electronic unless they say otherwise. The slab is Ni40Si20, 11.9 Å thick with its lowest 24 atoms held, in a cell of 0.52 nm² by 25.6 Å. Its k-mesh is 3×3 for structures and 4×5 shifted for energies, which are extrapolated from a Gaussian smearing of 0.2 eV, and have a dipole correction. The slab's runs have no spin, and each state was tested for a magnet from one start in rev-vdW-DF2. As the clean slab relaxed, an atom moved by 0.44 Å from the ideal cut. Against rev-vdW-DF2's, lengths are +1.2% in RPBE, +0.7% in BEEF-vdW, -0.9% in r²SCAN+rVV10. The guest is counted from solid Ge, and the atom that it replaces from ferromagnetic solid Ni, which needn't be in equilibrium with this compound.", "search": "One Ni atom was replaced in each of 4 of its planes, which belong to 2 unlike sublattices. Energies are compared within each. At each site, PET-MAD relaxed 32 starts up to 1.5 Å off the site, and DFT the lowest one or two that stayed within 2.4 Å of it and left the other atoms on theirs. Any structure in which whole planes of the film had slid was set aside, even if lower, since these values are for the unfaulted film. The guest may be lower between the atoms, on top of the face, or where a neighbour has filled the site, none of which is sought here, and nor is any barrier.", "known_errors": ["Our check against measurements, mostly quoted ones, had only lone atoms in pure metals, with no halogen and only two on a lattice site. It added the interstitials' zero-point energies. For the deepest H's energy against the enthalpy of solution in the bulk, in 14 cases (H), rev-vdW-DF2 was off by a mean 0.11 eV (24% of their mean size), and by 21% in the changes between them, which met our mark. The first figure is 42% in RPBE, 52% in BEEF-vdW and 23% in r²SCAN+rVV10. For the face's state against the deepest, beside the enthalpy of segregation, in 15 cases (C, S, Si and H), rev-vdW-DF2 was off by a mean 0.29 eV (23% of their mean size), and by 56% in the changes between them, which missed our mark. The first figure is 25% in RPBE, 25% in BEEF-vdW and 30% in r²SCAN+rVV10. Those on a lattice site were off by 0.70 eV (50%) and 0.75 eV (79%), against measurements that we had marked beforehand as weak.", "In random samples, the differences between a case's states and tops moved by a mean 0.01 eV (1% of their mean size) and at most 0.10 eV, in 174 cases, with two more k-points each way in rev-vdW-DF2. Lone atoms' formation energies then moved by a mean 0.01 eV (1% of their mean size) and at most 0.14 eV, in 171 cases. The Bader charges' grid wasn't tested.", "Our DFT code, a second code with its own datasets, differed on the energies between states and tops by a mean 0.02 eV (1% of their mean size) and at most 0.14 eV, in 122 cases, and in r²SCAN+rVV10 by a mean 0.02 eV (1% of their mean size) and at most 0.15 eV, in 122 cases. It didn't repeat the formation energies.", "On lattice sites, a larger slab moved those differences in rev-vdW-DF2 by a mean 0.11 eV (13% of their mean size) and at most 0.53 eV, in 18 cases, and the formation energies by a mean 0.09 eV (5% of their mean size) and at most 0.59 eV, in 20 cases.", "Between the atoms, a larger slab moved those differences in rev-vdW-DF2 by a mean 0.08 eV (4% of their mean size) and at most 0.37 eV, in 9 cases, and the formation energies by a mean 0.05 eV (4% of their mean size) and at most 0.20 eV, in 9 cases.", "With three times the starts, on the same potential, 1 of 119 states and 1 of 15 tops were new or over 0.05 eV lower."], "sites": [{"site_under_the_outermost_atoms_Å": 0.0, "sublattice": "A", "the_guest_lies": "in the site", "formation_energy_eV": {"rev-vdW-DF2": -0.27, "RPBE": -0.2, "BEEF-vdW": -0.27, "r²SCAN+rVV10": -0.29, "range": "0.09 eV, 35% of their mean size", "signs": "agree"}, "energy_over_that_at_4.4_Å_eV": {"rev-vdW-DF2": -2.52, "RPBE": -2.41, "BEEF-vdW": -2.54, "r²SCAN+rVV10": -2.68, "range": "0.27 eV, 11% of their mean size", "signs": "agree"}, "in_rev-vdW-DF2": {"move_off_the_site_Å": 0.44, "height_over_the_clean_face's_outermost_atoms_Å": 0.43, "nearest_neighbours_Å": {"Si": [2.59, 2.64, 2.64], "Ni": [2.66, 2.68, 2.68, 2.81]}, "bader_charge_e": 0.15, "largest_move_of_a_film_atom_Å": 0.34, "it_and_its_neighbours_Å": "Ge 0.00 0.00 0.43; Si -2.05 -1.08 -0.73; Si 0.21 2.26 -0.92; Si 1.99 -1.10 -0.92; Ni 2.16 1.14 -0.61; Ni -1.75 1.11 -1.28; Ni -0.07 -2.07 -1.28; Ni 0.53 0.28 -2.32"}}, {"site_under_the_outermost_atoms_Å": 0.7, "sublattice": "B", "the_guest_lies": "beside or over the vacancy, rather than in it", "formation_energy_eV": {"rev-vdW-DF2": 0.12, "RPBE": 0.19, "BEEF-vdW": 0.13, "r²SCAN+rVV10": 0.14, "range": "0.07 eV, 48% of their mean size", "signs": "agree"}, "energy_over_that_at_3.8_Å_eV": {"rev-vdW-DF2": -1.34, "RPBE": -1.42, "BEEF-vdW": -1.53, "r²SCAN+rVV10": -1.34, "range": "0.19 eV, 13% of their mean size", "signs": "agree"}, "in_rev-vdW-DF2": {"move_off_the_site_Å": 1.04, "height_over_the_clean_face's_outermost_atoms_Å": 0.36, "nearest_neighbours_Å": {"Ni": [2.46, 2.86, 2.86], "Si": [2.48, 2.6, 2.6]}, "bader_charge_e": 0.07, "largest_move_of_a_film_atom_Å": 0.22, "it_and_its_neighbours_Å": "Ge 0.00 0.00 0.36; Ni -2.15 -1.14 0.00; Si 2.03 1.07 -0.59; Si -0.32 -2.30 -0.82; Si -2.08 1.03 -0.82; Ni 0.00 1.90 -1.78; Ni 1.57 -1.07 -1.78"}}, {"site_under_the_outermost_atoms_Å": 3.8, "sublattice": "B", "the_guest_lies": "beside or over the vacancy, rather than in it", "formation_energy_eV": {"rev-vdW-DF2": 1.46, "RPBE": 1.61, "BEEF-vdW": 1.67, "r²SCAN+rVV10": 1.49, "range": "0.21 eV, 13% of their mean size", "signs": "agree"}, "in_rev-vdW-DF2": {"move_off_the_site_Å": 2.05, "height_over_the_clean_face's_outermost_atoms_Å": -1.75, "nearest_neighbours_Å": {"Ni": [2.31, 2.31, 2.38, 2.39, 2.39, 2.44], "Si": [2.49, 2.69, 2.77, 2.77]}, "bader_charge_e": 0.15, "largest_move_of_a_film_atom_Å": 1.35, "it_and_its_neighbours_Å": "Ge 0.00 0.00 -1.75; Ni 0.37 -2.18 -2.40; Ni -1.59 1.54 -2.40; Ni 2.10 1.11 -1.95; Ni 0.20 2.04 -0.52; Ni 1.80 -0.98 -0.52; Ni -2.13 -1.13 -1.37; Si -0.06 -0.03 0.74; Si -1.71 -0.91 -3.63; Si 0.47 2.33 -3.17; Si 2.19 -0.93 -3.17"}}, {"site_under_the_outermost_atoms_Å": 4.4, "sublattice": "A", "the_guest_lies": "in the site", "formation_energy_eV": {"rev-vdW-DF2": 2.25, "RPBE": 2.21, "BEEF-vdW": 2.28, "r²SCAN+rVV10": 2.39, "range": "0.18 eV, 8% of their mean size", "signs": "agree"}, "in_rev-vdW-DF2": {"move_off_the_site_Å": 0.31, "height_over_the_clean_face's_outermost_atoms_Å": -4.28, "nearest_neighbours_Å": {"Ni": [2.4, 2.48, 2.48, 2.54, 2.54, 2.56, 2.59], "Si": [2.57, 2.57, 2.67, 2.67, 2.76]}, "bader_charge_e": 0.13, "largest_move_of_a_film_atom_Å": 0.33, "it_and_its_neighbours_Å": "Ge 0.00 0.00 -4.28; Ni -2.06 -1.09 -3.70; Ni 1.83 -1.05 -2.99; Ni 0.17 2.11 -2.99; Ni -2.08 1.00 -5.32; Ni -0.35 -2.29 -5.32; Ni -0.40 -0.21 -1.75; Si -0.08 2.13 -5.71; Si 1.71 -1.27 -5.71; Ni -0.34 -0.18 -6.84; Si -0.20 -2.27 -2.89; Si -1.99 1.12 -2.89; Si 2.30 1.22 -3.37"}}], "doubts": ["Some of these results are doubtful; see the notes after them."], "notes_on_the_results": {"doubts": ["The clean slab may be a magnet, as its test with spin gave no usable energy.", "The state at 3.8 Å has one of the film's atoms 1.4 Å off its site, so its energy includes that rearrangement."]}, "run_times": ["rev-vdW-DF2 single points on a crystal at several volumes in VASP, 3 runs (1 to 12 atoms): 356 to 1,033 s each on 16 vCPUs (AMD EPYC).", "RPBE single points on a crystal at several volumes in VASP, 3 runs (1 to 12 atoms): 40 to 621 s each on 16 vCPUs (AMD EPYC).", "BEEF-vdW single points on a crystal at several volumes in VASP, 3 runs (1 to 12 atoms): 380 to 1,097 s each on 16 vCPUs (AMD EPYC).", "r²SCAN+rVV10 single points on a crystal at several volumes in VASP, 3 runs (1 to 12 atoms): 106 to 1,146 s each on 16 vCPUs (AMD EPYC).", "a search with the learned potential PET-MAD, 5 runs (60 atoms): 58 to 81 s each on 16 vCPUs (AMD EPYC).", "rev-vdW-DF2 relaxation of a slab in VASP, with the learned potential PET-MAD choosing the steps, 6 runs (60 atoms): 646 to 1,276 s each on 16 vCPUs (AMD EPYC, Intel Xeon).", "rev-vdW-DF2 single point on a slab in VASP, with Bader's charges by critic2, 5 runs (60 atoms): 460 to 773 s each on 16 vCPUs (AMD EPYC, Intel Xeon).", "RPBE, BEEF-vdW and r²SCAN+rVV10 single points on a slab in VASP, 5 runs (60 atoms): 3,356 to 5,221 s each on 16 vCPUs (AMD EPYC, Intel Xeon).", "rev-vdW-DF2 test for spin in VASP, 5 runs (60 atoms): 2,498 to 7,711 s each on 16 vCPUs (AMD EPYC, Intel Xeon)."]}